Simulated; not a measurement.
{"property": "capture of carriers at a defect's level", "host": "β-Si₃N₄", "formula": "Si3N4", "space_group": "P6_3/m", "defect": "N on a site of Si", "symbol": "N_Si", "level": "(-1/-2)", "series": ["Capture at the levels of N_Si in β-Si₃N₄", "Capture at the (-1/-2) level of N_Si in β-Si₃N₄, alone and with a neighbouring defect", "Capture at the (-1/-2) level of defects on a site of Si in β-Si₃N₄", "Capture at the (-1/-2) level of N on a cation's site, in several hosts"], "method": "Every value is calculated by DFT, and not measured, in our plane-wave PAW DFT code. Each is under its method's name: the screened hybrid HSE06; DD-r²SCAN, which is r²SCAN with a share of 1/ε∞ = 0.248 of unscreened exact exchange; the middle-range hybrid HISS; or plain r²SCAN, whose gap is too narrow. The cell has 168 sites, on r²SCAN's lattice, with one mean-value k-point and smooth cutoffs centred on 480 eV (HSE06 and HISS) and 510 eV (DD-r²SCAN and r²SCAN). Each charge's start came from a search of many sites, shapes and spins in r²SCAN and HSE06. HSE06 relaxed those starts. To find two states that a downhill path joins, one charge's structure is then given the other charge and relaxed. Each method relaxed both states at those spins, and followed each along the line through the minima, with closed shells kept unpolarised. Lower electronic states were searched for at both minima's structures, and not at the other points. The points take a looser SCF tolerance than the default, which moved a test's energy by under 0.2 meV. Where the carrier leaves its orbital on the defect, the difference of the two curves is extended as a straight line. Levels have Kumagai and Oba's correction (Phys. Rev. B 89, 195205), and count from that method's own band edges. The ions beyond the cell are added, as a second vibration that a point charge displaces, to the relaxation energies, Huang–Rhys factors, light, barriers and cross-sections. Cross-sections follow Alkauskas, Yan and Van de Walle (Phys. Rev. B 90, 075202), on each method's anharmonic curves. All take HSE06's electron–phonon coupling with the bands within 26 meV of the edge, uncorrected for the cell's charge, and a point charge's Sommerfeld factor at HSE06's harmonic mean mass. That analysis is by our own code. There is no spin–orbit coupling, dispersion term, vibrational entropy or narrowing of the gap by vibrations.", "lab_check": {"result": "This kind missed most of the marks that were set before it was compared with measurements. Only its levels passed. The figures are HSE06's, mostly for Si, Ge and GaN, and no gate oxide or silicon nitride was checked.", "levels": "Passed in HSE06 and DD-r²SCAN, and missed in the other two. 55 of 57 were found, and missed by 0.13 eV on average (10% of the gap), and by up to 0.67. DD-r²SCAN's missed by 0.13, HISS's by 0.18 and r²SCAN's by 0.28. Differences within a host missed by 0.14 eV, which is 90% of their mean size, though those over 0.2 eV had the right sign in 93% of pairs. The only three in oxides (Ga₂O₃ and ZnO) were all about 0.4 eV too shallow (34 to 71% of their depth). HSE06's gaps of GaN and AlN are 8% too narrow, and the other hybrids' 5 to 16% too wide. Oxides' gaps may be further off.", "relaxation_energies": "Missed. 20 were too large by 0.17 eV on average (53% of the measured mean), as an offset and not a factor, and the other hybrids' were larger still. In GaN about 0.07 eV of that comes from how the measured ones are defined. Changes within a host were good to 28%, and those over 0.1 eV had the right sign in 96% of pairs. Ten phonon energies were 37% too low, largely as they leave out the ions beyond the cell.", "light": "Missed. All 16 energies were too low, by 0.45 eV on average (17%; DD-r²SCAN's missed by 12% and HISS's by 11%) and by up to 1.3 in ZnO, though changes over 0.2 eV within a host all had the right sign. Ten widths in GaN were within 11% on average, but their order was unreliable.", "cross_sections": "Missed badly. 30 of 44 got a value. The 16 that release under three times their relaxation energy were off by a median factor of 10, and by up to 10⁵. The other 14 were off by a median factor of about 6,000, and by up to 10¹⁰ or more, nearly all too low, as were all 7 at attractive centres.", "barriers": "Missed. The cross-sections' own had a value for only 11, which missed by 0.02 eV on average, or as much as their size. Of the 16 classical barriers on the curves, 8 were under 0.1 eV, and the rest were 0.12 to 2.3 eV. So a high barrier or a small cross-section here doesn't show that the real capture is slow."}, "known_error": "A random sample, of 69 levels of 25 defects, was repeated in HSE06 in a cell about twice as large, at one k-point. In gaps over 2 eV the levels moved by 0.3% of the gap on average, the relaxation energies by 1.5% of their mean and the barriers by 5% of theirs. In narrower gaps those were 1.3%, 7% and 27%, the last mostly in a few cases. Cross-sections typically moved under twofold, but at worst by over 10⁵ (in Ge). By the later, fuller set of those repeats, about one in nine distances between the minima, and one in seven Huang–Rhys factors, moved by 10% or more. Searching 26 crossings in all coordinates changed their barriers by about 20% of their mean, and lowered 5 by over 0.1 eV. In a small cell, VASP's HSE06 repeated 172 sums of the two relaxation energies to 0.3% of their mean in the wider gaps, and to 0.5% in the narrower. In one more it ended in another electronic state, and was 55% higher. A barrier that rests on an extended curve is rough. Searching 47 defects again, with three times the random moves, found a state that was over 0.1 eV lower at 5 of their 154 stable charges (3%), all in oxides.", "definitions": "Q is the mass-weighted distance along the straight line from the higher charge's minimum (x = 0) to the lower's (x = 1). A charge's relaxation energy is its energy at the other's structure above its own minimum. Its phonon energy is from the cell's curvature along Q about that minimum, and its Huang–Rhys factor counts the phonons in its relaxation. A barrier on the curves is the least classical energy at which the two states meet, with the carrier at its band's edge. Tunnelling or a crossing off the line can make a real activation energy far lower, and a repulsive centre's field adds to it. Marcus's is (released − λ)²/4λ, for the mean relaxation energy λ, where the two are within twofold. A capture is inverted if it releases more than the final charge's relaxation energy. Light's energies are vertical ones, between the level and that band's edge. They're given where they lie in the gap and both charges keep the carrier on the defect, and don't show that it glows. A width is at half height, for a Gaussian. It takes one vibration along the line for all those in the cell, and so is narrower than they would give wherever soft and stiff ones both take part. A cross-section is for direct capture by many phonons alone, into one final structure, and is the coefficient over √(3kT/m), with the density-of-states mass. It leaves out capture through excited or hydrogen-like states, other vibrations, Auger capture and light, so a real one can be far larger. The carrier is taken to be in its band, though many oxides trap holes by themselves. A host's atom between the sites, with an empty site beside it, has sometimes just swung aside by about 1 Å, with its bonds whole. A small v is a vacancy.", "band_gap_eV": {"HSE06": 5.77, "DD-r²SCAN": 6.95, "HISS": 6.62, "r²SCAN": 4.99}, "level_above_valence_band_eV": {"HSE06": 3.0, "DD-r²SCAN": 3.37, "HISS": 3.37, "r²SCAN": 2.4}, "distance_between_the_minima_u½Å": {"HSE06": 1.2, "DD-r²SCAN": 1.24, "HISS": 1.26, "r²SCAN": 1.14}, "longest_move_of_an_atom_Å": {"HSE06": 0.23, "DD-r²SCAN": 0.24, "HISS": 0.24, "r²SCAN": 0.23}, "part_of_each_relaxation_energy_from_ions_beyond_the_cell_eV": 0.21, "states": [{"charge": -1, "net_spin_μB": 0, "structure_in_HSE06": "One N lies between the sites, with 2 N at 1.30 to 1.34 Å.", "relaxation_energy_eV": {"HSE06": 1.12, "DD-r²SCAN": 1.22, "HISS": 1.3, "r²SCAN": 0.96}, "phonon_energy_meV": {"HSE06": 74, "DD-r²SCAN": 75, "HISS": 76, "r²SCAN": 73}, "Huang_Rhys_factor": {"HSE06": 14.0, "DD-r²SCAN": 15.0, "HISS": 16.0, "r²SCAN": 12.0}}, {"charge": -2, "net_spin_μB": 1, "structure_in_HSE06": "One N lies between the sites, with 2 N at 1.41 to 1.43 Å. A 4-fold site of Si is empty, 1.45 Å from the N.", "relaxation_energy_eV": {"HSE06": 1.05, "DD-r²SCAN": 1.16, "HISS": 1.21, "r²SCAN": 0.93}, "phonon_energy_meV": {"HSE06": 74, "DD-r²SCAN": 75, "HISS": 77, "r²SCAN": 70}, "Huang_Rhys_factor": {"HSE06": 13.0, "DD-r²SCAN": 14.0, "HISS": 15.0, "r²SCAN": 12.0}}], "electron_capture": {"reaction": "N_Si(-1) + e⁻ → N_Si(-2)", "centre": "repulsive", "energy_released_eV": {"HSE06": 2.76, "DD-r²SCAN": 3.59, "HISS": 3.26, "r²SCAN": 2.59}, "barrier_on_the_curves_eV": {"DD-r²SCAN": "not found, as too few points count"}, "Marcus's_barrier_eV": {"HSE06": 0.65, "DD-r²SCAN": 1.21, "HISS": 0.8, "r²SCAN": 0.71}, "emitted_light_eV": {"HSE06": 1.71, "DD-r²SCAN": 2.43, "HISS": 2.05, "r²SCAN": 1.66}, "its_width_at_0_K_eV": {"HSE06": 0.65, "DD-r²SCAN": 0.68, "HISS": 0.7, "r²SCAN": 0.62}, "absorbed_light_that_frees_the_carrier_eV": {"HSE06": 3.88, "DD-r²SCAN": 4.8, "HISS": 4.55, "r²SCAN": 3.55}, "doubts_on_the_cross_section": "With the coupling at N_Si(-1) instead, HSE06 gives under 1e-24 cm².", "direct_multiphonon_cross_section_at_300_K_cm²": {"HSE06": 5.3e-23, "HISS": 1.8e-24, "r²SCAN": 5.6e-23}, "its_range_among_the_hybrids_in_decades": 1.5, "in_HSE06": {"coupling_eV_per_u½Å": 0.055, "coupling_taken_at": "N_Si(-2)", "Sommerfeld_factor_at_300_K": 0.0019, "coefficient_at_300_K_cm³_per_s": 7.4e-16, "cross_section_cm²": {"150 K": 5.7e-24, "450 K": 2.6e-22}, "its_activation_energy_near_300_K_eV": 0.09}}, "hole_capture": {"reaction": "N_Si(-2) + h⁺ → N_Si(-1)", "centre": "attractive", "energy_released_eV": {"HSE06": 3.0, "DD-r²SCAN": 3.37, "HISS": 3.37, "r²SCAN": 2.4}, "Marcus's_barrier_eV": {"HSE06": 0.85, "DD-r²SCAN": 1.0, "HISS": 0.89, "r²SCAN": 0.56}, "emitted_light_eV": {"HSE06": 1.89, "DD-r²SCAN": 2.15, "HISS": 2.07, "r²SCAN": 1.44}, "its_width_at_0_K_eV": {"HSE06": 0.7, "DD-r²SCAN": 0.72, "HISS": 0.76, "r²SCAN": 0.63}, "absorbed_light_that_frees_the_carrier_eV": {"HSE06": 4.06, "DD-r²SCAN": 4.52, "HISS": 4.58, "r²SCAN": 3.33}, "doubts_on_the_cross_section": "An attractive centre often captures much faster through its hydrogen-like states.", "direct_multiphonon_cross_section_at_300_K_cm²": {"HSE06": 7.3e-19, "DD-r²SCAN": 5.1e-20, "HISS": 4.9e-19, "r²SCAN": 3.5e-17}, "its_range_among_the_hybrids_in_decades": 1.2, "in_HSE06": {"coupling_eV_per_u½Å": 0.062, "coupling_taken_at": "N_Si(-1)", "Sommerfeld_factor_at_300_K": 41.0, "coefficient_at_300_K_cm³_per_s": 8.4e-12, "cross_section_cm²": {"150 K": 9.3e-19, "450 K": 1.2e-18}, "its_activation_energy_near_300_K_eV": 0.01}}, "agreement_between_methods": {"the_level_lies": {"in the gap's upper half": "HSE06 and HISS", "in the gap's lower half": "DD-r²SCAN and r²SCAN"}, "the_lower_barrier_on_the_curves_is": {"neither, within 0.05 eV or both too high": "HSE06", "the hole's": "HISS and r²SCAN"}, "the_electron's_capture_is": {"inverted": "HSE06, DD-r²SCAN, HISS and r²SCAN"}, "the_hole's_capture_is": {"inverted": "HSE06, DD-r²SCAN, HISS and r²SCAN"}, "range_of_λ_among_the_hybrids_as_percent_of_its_mean": 14}, "atoms_in_HSE06": {"orbital_that_takes_the_carrier": "By Löwdin's projections at x = 0.5 and one k-point, which can make like atoms differ, it has 48% on N1 (mostly p), 18% on N2 (mostly p), 10% on N3 (mostly p) and 6% on N5 (mostly p), and 1% on the half of the atoms that is furthest from the defect.", "bonds_and_near_distances_that_change_most_Å_from_-1_to_-2": ["N2–N1 1.301 → 1.413", "N2–Si1 1.867 → 1.777", "N3–N1 1.337 → 1.426", "Si3–N3 1.867 → 1.785", "N2–Si4 1.834 → 1.754", "Si2–N3 1.769 → 1.724"], "columns": "atom | place at x = 0, in Å from the defect's middle | move to x = 1, in Å | moments at x = 0 and 1, in μB | Bader charges likewise", "nearest_atoms": ["N1 | -0.55 0.22 0.17 | -0.21 0.04 0.07 | 0.00 0.58 | 0.08 -0.09", "N3 | -0.89 -1.06 0.01 | 0.01 -0.08 -0.03 | 0.00 0.08 | -1.35 -1.57", "N4 | 2.00 -1.32 -0.11 | 0.02 -0.01 -0.02 | 0.00 0.01 | -2.29 -2.30", "N5 | 0.69 0.86 -1.78 | 0.02 0.01 -0.02 | 0.00 0.03 | -2.23 -2.28", "Si2 | -1.71 -1.80 1.40 | 0.00 0.01 -0.04 | 0.00 0.03 | 3.18 3.18", "Si3 | -1.63 -1.65 -1.60 | 0.02 0.00 0.04 | 0.00 0.02 | 3.16 3.17", "Si4 | 0.51 -0.32 2.74 | -0.02 0.04 -0.05 | 0.00 0.02 | 3.17 3.17"]}, "curves_in_HSE06": {"columns": "x | Q in u½Å | the cell's energy in eV above its own minimum, of N_Si(-1) | of N_Si(-2). Brackets mark a point that the curve leaves out, as one charge's electrons are changing their state there or before it, and a dash one that wasn't obtained.", "points": ["-1.70 | -2.04 | 2.586 | (4.816)", "-0.80 | -0.96 | 0.594 | 2.435", "-0.39 | -0.46 | 0.140 | 1.542", "0.00 | 0.00 | 0.000 | 0.848", "0.25 | 0.30 | 0.059 | 0.492", "0.50 | 0.60 | 0.235 | 0.224", "0.75 | 0.90 | 0.521 | 0.057", "1.00 | 1.20 | 0.910 | 0.000", "1.39 | 1.67 | 1.698 | 0.146", "1.80 | 2.15 | 2.691 | 0.600", "2.22 | 2.65 | 3.871 | 1.393", "2.67 | 3.20 | (5.247) | 2.584"]}, "host_crystal": {"primitive_cell_Å": ["0.0000 0.0000 -2.9061", "3.8027 -6.5865 0.0000", "-7.6055 0.0000 0.0000"], "supercell_matrix": [[0, 2, 1], [0, 1, -1], [-4, -1, 0]], "nearest_image_Å": 13.2, "means_over_directions_in_r²SCAN": {"optical_permittivity": 4.02, "static_permittivity": 7.75, "mean_longitudinal_optical_phonon_meV": 130}, "masses_of_one_band_and_valley_in_HSE06": {"electron": {"density_of_states": 0.71, "harmonic_mean": 0.47}, "hole": {"density_of_states": 1.0, "harmonic_mean": 0.96}}}, "run_times": ["HSE06 relaxation and search for lower electronic states in our DFT code, 3 runs (168 atoms): 18 to 23 s each on one H200.", "HSE06 in our DFT code: both charges' relaxations, the points of both curves, and the searches for lower electronic states (168 atoms): 124 s on one H200.", "HSE06 relaxation of the perfect supercell, and band edges in the primitive cell, in our DFT code (168 atoms): 27 s on one H200.", "HSE06 electron–phonon couplings with the band edges in our DFT code (168 atoms): 106 s on one H200.", "DD-r²SCAN in our DFT code: both charges' relaxations, the points of both curves, and the searches for lower electronic states (168 atoms): 202 s on one H200.", "DD-r²SCAN relaxation of the perfect supercell, and band edges in the primitive cell, in our DFT code (168 atoms): 17 s on one H200.", "HISS in our DFT code: both charges' relaxations, the points of both curves, and the searches for lower electronic states (168 atoms): 172 s on one H200.", "HISS relaxation of the perfect supercell, and band edges in the primitive cell, in our DFT code (168 atoms): 37 s on one H200.", "r²SCAN in our DFT code: both charges' relaxations, the points of both curves, and the searches for lower electronic states (168 atoms): 417 s on 32 vCPUs (AMD EPYC).", "r²SCAN relaxation of the perfect supercell, and band edges in the primitive cell, in our DFT code (168 atoms): 12 s on 32 vCPUs (AMD EPYC)."]}